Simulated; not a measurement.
{"compound": "Ga(C8H14NO)Cl2", "formula": "C8H14Cl2GaNO", "g_per_mol": 280.8, "ligands_with_charges_guessed_from_their_bond_lengths": {"C8H14NO": "CC([O-])=CC(C)=NC(C)C, bound by 1 N and 1 O", "Cl": "[Cl-], bound by 1 Cl"}, "crystal": "The start is a measured structure (at 110 K, O’Donoghue et al., 2018, doi:10.1039/C7NJ04334A; COD 7056886). As it's used here, it's in P2_1/c and is made of molecules, with 4 C8H14Cl2GaNO in a primitive cell.", "method": "Plane-wave PAW DFT in VASP 6.6.1, at 520 eV, without spin–orbit coupling. rev-vdW-DF2 relaxed the crystal, with its cell and in its starting symmetry unless a mode at Γ proved clearly unstable, and the free molecule. r²SCAN-D4, r²SCAN+rVV10 and, in all but the dearest crystals, PBE0-D4 are single points on those structures. The compound is taken to stay this crystal and to evaporate whole: melting, other crystal forms, the loss of a ligand and decomposition weren't calculated, so a value doesn't show that it can be sublimed. Each molecule is in a cube that keeps it over 9 Å from its images, with a dipole correction. The crystal's k-mesh is 2×2×2 for its energies, in a primitive cell of 9.5×9.5×12.5 Å, and repeats over at least 10.5 Å for its relaxation. PBE0's exact exchange is cut off at 7 Å in both phases. No larger or smaller molecule was tried in the vapour. Its vibrations weren't calculated, so it has no vapour pressure, and the crystal's stability is untested.", "known_errors": ["In a check against measurements, rev-vdW-DF2 met our marks for enthalpies and temperatures, but missed our mark for changes between like compounds. They're mostly halides, carbonyls, cyclopentadienyls and β-diketonates, with no amide or alkoxide. Some vibrations, single points and gases' shapes were redone after its first scores.", "On 69 measured crystals the enthalpy's mean error was 13% in rev-vdW-DF2, 13% in r²SCAN-D4, 19% in r²SCAN+rVV10 and 11% in PBE0-D4, with biases of +8%, +3%, +17% and +3%. Part of that is the measurements', as two of one compound differ by 13% on average, in the 39 that have several. In rev-vdW-DF2 the change between 92 like pairs was off by 14 kJ/mol (81% of its mean size), with the right sign in 40 of the 53 changes of 10 kJ/mol or more.", "On 29, the kelvins at which a measured pressure is reached were off by 8%, 12%, 8% and 12%, in that order of methods, and the pressures by a mean 1.0, 1.6, 1.0 and 1.7 powers of ten. For the 16 metal-organics, hypothetical packings included, log10 of the calculated pressure over the measured one averaged +1.2, +1.9, +0.1 and +2.4, and 9 M(acac)3's entropies of sublimation were 12 to 20% too high, which r²SCAN+rVV10's high enthalpies offset.", "Hypothetical packings were off by 24% in 25 enthalpies and 15% in 6 temperatures, in rev-vdW-DF2. The worst temperature, ZrBr4's, was off by -44%.", "A second DFT program, our DFT code, repeated 44 early crystals' static energies on the same structures. It differed by a mean 1.5% in r²SCAN+rVV10, but was always lower in rev-vdW-DF2: by 4 to 7% for compounds with carbon, and by up to 18% for halides.", "In small crystals, 680 eV (six tested) or finer grids (five) moved the static energies by 0.6% at most. Another 3 Å on the least vacuum and the mesh's least repeat (eleven) moved them by up to 0.3%, or 2% in SbI3. A larger cell for the vibrations moved six crystals' entropies by up to 1.6%, and their lowest optical modes by up to 7%, but in 39 whose first cell had forces of over 0.04 eV/Å it moved the entropy by up to 6%, and in 17 of those a low mode by 10 to 58%. ", "For a random 30 early molecules of over 35 atoms, a longer search of the gas's shapes, from another seed, gained at most 0.6 kJ/mol (0.3% of the static energy). "], "spin": {"net_unpaired_electrons": "0", "about": "No other spin of the crystal's own molecule was calculated."}, "sublimation": [{"change": "Ga(C8H14NO)Cl2, crystal → Ga(C8H14NO)Cl2, gas", "static_energy_kJ_per_mol": {"rev-vdW-DF2": 117.8, "r²SCAN-D4": 110.6, "r²SCAN+rVV10": 120.8, "PBE0-D4": 112.5, "range": "10.2 kJ/mol, 9% of their mean size"}, "enthalpy_at_298_K_kJ_per_mol_guessed_as_2RT_less": {"rev-vdW-DF2": 112.9, "r²SCAN-D4": 105.6, "r²SCAN+rVV10": 115.9, "PBE0-D4": 107.6, "range": "10.3 kJ/mol, 9% of their mean size"}}], "parts_of_the_first_static_energy_kJ_per_mol": {"parting_the_rigid_molecules_in_rev-vdW-DF2": 122.9, "their_relaxing_in_the_gas_in_rev-vdW-DF2": -5.1, "the_D4_term_of_r²SCAN-D4": 58.5, "the_D4_term_of_PBE0-D4": 102.0}, "in_rev-vdW-DF2": {"mean_bonds_Å": {"measured": {"Ga–Cl": 2.166, "Ga–O": 1.845, "Ga–N": 1.923}, "relaxed_crystal": {"Ga–Cl": 2.188, "Ga–O": 1.877, "Ga–N": 1.928}, "gas": {"Ga–Cl": 2.165, "Ga–O": 1.888, "Ga–N": 1.954}}, "crystal": {"density_g_per_cm3": 1.663, "short_contacts_between_molecules_Å": {"Cl···H": 2.83, "H···H": 2.33, "O···H": 2.66, "Ga···C": 3.91}, "space_group": "P2_1/c", "hall_symbol": "-P 2ybc", "cell_Å_and_degrees": [9.537, 9.451, 15.192, 90.0, 125.004, 90.0], "fractional_sites": "Ga 0.1643 0.7719 0.6569; Cl 0.2206 0.9872 0.7216; Cl 0.3370 0.6251 0.7863; O 0.9421 0.7203 0.6114; N 0.1492 0.7514 0.5255; C 0.8630 0.6521 0.4363; C 0.8332 0.6663 0.5149; C 0.0083 0.6962 0.4391; C 0.6653 0.6232 0.4938; C 0.9967 0.6774 0.3368; C 0.2609 0.9625 0.4889; C 0.4627 0.7826 0.6282; C 0.2909 0.8059 0.5208; H 0.7599 0.6044 0.3610; H 0.6861 0.5655 0.5634; H 0.5885 0.5594 0.4204; H 0.5908 0.7191 0.4828; H 0.0117 0.7789 0.3075; H 0.8727 0.6317 0.2738; H 0.0975 0.6058 0.3487; H 0.1387 0.9787 0.4104; H 0.3644 0.0017 0.4834; H 0.2605 0.0258 0.5497; H 0.4729 0.8461 0.6927; H 0.5668 0.8174 0.6220; H 0.4841 0.6708 0.6526; H 0.2913 0.7454 0.4589"}, "gas": {"Ga(C8H14NO)Cl2": {"search": "The learned potential OrbMol-v2 relaxed 16 shaken starts, with any groups turned, and no other isomer tried. DFT relaxed the shape that it has in the crystal's start, and the potential's lowest. They ended within 0.3 kJ/mol.", "ligand_atoms_at_bonding_distance": "Ga has 2 Cl and 1 N and 1 O", "dipole_D": 6.98, "structure_Å": "Ga 0.660 0.355 0.016; Cl 1.835 0.143 1.825; Cl 0.860 2.248 -1.011; O 1.197 -1.023 -1.157; N -1.196 -0.185 0.303; C -0.768 -2.329 -0.757; C 0.501 -2.121 -1.284; C -1.591 -1.401 -0.063; C 1.181 -3.183 -2.094; C -2.993 -1.869 0.253; C -1.454 1.653 1.948; C -2.797 1.623 -0.199; C -2.149 0.779 0.905; H -1.214 -3.302 -0.955; H 1.425 -2.781 -3.090; H 0.564 -4.083 -2.206; H 2.136 -3.451 -1.615; H -3.156 -2.876 -0.146; H -3.751 -1.199 -0.179; H -3.161 -1.898 1.341; H -0.978 1.047 2.730; H -2.198 2.312 2.420; H -0.687 2.298 1.490; H -2.034 2.222 -0.717; H -3.542 2.306 0.238; H -3.303 0.992 -0.944; H -2.933 0.206 1.424"}}}, "run_times": ["r²SCAN single point on a molecule, to choose its spin, in VASP (27 atoms): 53 s on 16 vCPUs (AMD EPYC).", "rev-vdW-DF2 relaxation of a crystal and its cell in VASP (108 atoms): 468 s on 16 vCPUs (AMD EPYC).", "single points on a crystal, up to r²SCAN+rVV10, in VASP (108 atoms): 579 s on 16 vCPUs (AMD EPYC).", "single points on a crystal, up to PBE0, in VASP (108 atoms): 6,256 s on 16 vCPUs (AMD EPYC).", "rev-vdW-DF2 single point on a molecule in its crystal's shape, in VASP (27 atoms): 92 s on 16 vCPUs (AMD EPYC).", "a search of a molecule's shapes, with the learned potential OrbMol-v2 (27 atoms): 40 s on 8 vCPUs (AMD EPYC).", "rev-vdW-DF2 relaxation of a molecule in VASP, 2 runs (27 atoms): 300 to 439 s each on 16 vCPUs (AMD EPYC, Intel Xeon).", "single points on a molecule, up to r²SCAN+rVV10, in VASP (27 atoms): 345 s on 16 vCPUs (AMD EPYC).", "single points on a molecule, up to PBE0, in VASP (27 atoms): 218 s on 16 vCPUs (Intel Xeon)."]}